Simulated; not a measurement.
{"formula": "Hf3ZrO8", "space_group": "P1", "property": "point defect", "of": {"defect": "Zr on Hf's site", "site": ["Hf", "1a", 0, 0, 0]}, "method": {"name": "DD-RSH-CAM supercell at one k-point, with the atoms held where r²SCAN left them after a search in PBEsol, and corrected for its size", "program": "VASP 6.6.1, with our DFT code for the band gap and the permittivities, and pydefect 0.10.1 for the correction", "known_error": "This sort of defect wasn't checked systematically, but donors' levels deeper than 0.1 eV were 0.4 eV from measured ones on average, and anion vacancies' 0.2 eV."}, "notes": ["An electron that might trap itself beside it wasn't sought.", "The remaining notes are on the crystal's structure and ground state.", "The gap in r²SCAN is typically 20 to 30% too narrow, by our tests."], "caution": "Some of these results are doubtful; see the notes after them.", "values": {"stable_charges": null, "transition_levels": null}, "structure": {"cell": {"a": 5.041, "b": 5.069, "c": 5.256, "alpha": 90.09, "beta": 90.01, "gamma": 90.15}, "sites": [["Hf", "1a", 0, 0, 0], ["Hf", "1a", 0, 0.5007, 0.4353], ["Hf", "1a", 0.5346, 0.5004, 0.9356], ["Zr", "1a", 0.5329, 0.0008, 0.4989], ["O", "1a", 0.1954, 0.1417, 0.3358], ["O", "1a", 0.2008, 0.6429, 0.1035], ["O", "1a", 0.3369, 0.1406, 0.8374], ["O", "1a", 0.3373, 0.6371, 0.6027], ["O", "1a", 0.7301, 0.2514, 0.1981], ["O", "1a", 0.7312, 0.7498, 0.2353], ["O", "1a", 0.8069, 0.2504, 0.7001], ["O", "1a", 0.8076, 0.7491, 0.7367]], "relaxed_in": "r²SCAN", "starting_structure": "an ordered model of a disordered alloy, made by putting other elements into a structure from the Materials Project or the Crystallography Open Database and relaxing it with the learned potential PET-OMat"}, "ground_state": {"method": "r²SCAN", "program": "our DFT code", "energy_above_hull_meV_per_atom": 20, "magnetic_order": "none"}, "notes_on_the_results": {"notes": ["Charges from +2 to −2 were calculated, in a supercell of 96 atoms whose images lie 10.5 Å apart. There, at one mean-value k-point, away from Γ, VASP relaxed 17 defect structures with PBEsol, and then, with r²SCAN, the best at each charge that the defect held. A relaxation stops, often at its first step in the second functional, once it is predicted to gain under 4 meV more in the first or 8 meV in the second, and that gain is counted. One that runs out of steps may have up to 50 meV left. The size correction (after Kumagai and Oba) uses a static permittivity of 20 to 25 by axis. Of three sites it is on the one that is lowest at a charge of 0, by 0.00 and 0.00 eV in PBEsol. Its other charges were started only there, and on another site its levels may differ.", "VASP then ran DD-RSH-CAM on five of the defect's structures and on the perfect cell, with the atoms held. Those are the states that were stable in r²SCAN or might become so, and the hybrid hasn't tested any other charge. The valence-band top is the perfect cell's highest level, moved by r²SCAN's step from its k-point to the true top, and the gap of 6.8 eV is DD-RSH-CAM's by our DFT code. These values leave out spin–orbit coupling, which narrows the ground state's gap by 0.03 eV. DD-RSH-CAM's share of exact exchange falls from 100% at short range to 21% at long range, which is the inverse of the crystal's electronic permittivity, and is half way between at 0.3 Å. Where a band edge is made of d levels whose shell isn't full, DD-RSH-CAM's gap can be far too wide: by 1 to 3 eV in the monoxides from MnO to NiO (Liu et al., 2020, J. Phys.: Condens. Matter 32, 015502). In our tests it is 0.7 eV too wide in TiO₂, whose shell is empty, and in LiCoO₂, whose cobalt has no moment, it is 6.5 eV where HSE06 gives 4.2.", "Its levels in DD-RSH-CAM aren't settled, since at a charge of −2 a carrier has a wide orbital, which in so small a cell gains up to 0.4 eV too much by exchange with itself.", "Counting from the valence-band top, the study from r²SCAN's energies, in HSE06's gap of 5.8 eV, has (+2/+1) unsettled at 0.37 eV; (+1/0) at 0.49 eV. That puts (+1/0) 5.29 eV below HSE06's conduction-band bottom. That study's energy at a charge of +1 isn't plain r²SCAN's, whose self-interaction tends to spread a carrier. The trapped hole's energy is taken from its orbital, as calculated in the same structure without that carrier. Not all of that study's levels are settled.", "These further numbers aren't settled. By DD-RSH-CAM's own states, at +2, +1, 0, −1 and −2, the metastable (+1/0) lies 1.11 eV above the valence-band top, (+2/0) lies 1.25 eV above the valence-band top, (0/−1) lies 0.36 eV below the conduction-band bottom and (−1/−2) lies 0.17 eV below the conduction-band bottom. The energy of so spread an electron depends on the cell. At its one k-point, the perfect crystal's lowest empty level lies 0.04 eV above the conduction-band bottom, and the electron gains up to 0.36 eV by exchange with itself."]}, "run_times": {"this_property": ["Our DFT code, r²SCAN DFPT permittivity and Born charges with their ground state (12 atoms, 90 k-points, 90-point k-mesh for the density and further k-points of its own for the field's response): 11 s on 16 vCPUs (AMD EPYC).", "Our DFT code, RPA@r²SCAN dielectric matrix at one q-point with its ground state (12 atoms, 4 k-points, 1,206 empty bands, 150 eV screening cutoff): 18 s on 16 vCPUs (Intel Xeon).", "Our DFT code, DD-RSH-CAM single point (12 atoms, 36 k-points): 51 s on 16 vCPUs (AMD EPYC).", "Our DFT code, DD-RSH-CAM's screened stand-in single point with band energies (12 atoms, 36 k-points, bands at 2 k-points): 80 s on 16 vCPUs (AMD EPYC).", "Our DFT code, r²SCAN single point (12 atoms, 90 k-points): 11 s on 4 vCPUs (AMD EPYC).", "Our DFT code, HSE06 single point with band energies (12 atoms, 36 k-points, bands at 2 k-points): 37 s on 16 vCPUs (AMD EPYC).", "Our DFT code, r²SCAN single point with band energies (12 atoms, 128 k-points, bands at 4 k-points): 13 s on 4 vCPUs (AMD EPYC).", "Our DFT code, r²SCAN DFPT Γ-point phonons, permittivity and Born charges with their ground state (12 atoms, 90 k-points, 90-point k-mesh for the density and further k-points of its own for the field's response): 76 s on 16 vCPUs (Intel Xeon).", "pydefect, finite-size charge corrections, 26 runs: 2 to 5 s each on 4 vCPUs (AMD EPYC), summing to 72 s.", "Its runs, timed or not, include those on the perfect crystal, and the semilocal search for the defect's structures."]}}